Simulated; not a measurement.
{"formula": "KUH2Br8", "space_group": "P-1", "property": "relaxed structure and formation energy", "method": {"name": "r²SCAN+rVV10", "program": "dft", "known_error": "On molecular and organic crystals with hydrogen in our tests, none with a Hubbard U, it put 14 formation energies 0.1 eV per atom below their measured enthalpies, and made volumes 5% too small, on average. Its competing phases and elements may have used any of our builds. Put on one zero, their energies agreed within 0.13 meV per atom in nine of ten, but about one magnetic run in fifty ended in another state."}, "notes": ["A learned potential took the relaxation's first steps, and DFT finished it. No distortion of lower symmetry was looked for, except any that an order of spins or orbitals brings, so the crystal may be unstable against one.", "The values with spin–orbit coupling rest on a further run, with no atom moved and the spins started along c. All the others leave it out. With Pa to Cm we haven't tested the coupling's effect on the formation energy against measurement, and it can differ much between functionals and between programs.", "The hull is built from a list of measured and predicted phases of these elements, in the same method. Most of those were relaxed by a learned potential and then loosely by DFT, which in a few left the potential's cell as it was.", "In our tests the cohesive energies of Th to Cm missed by up to 1 eV per atom.", "A label such as Br1 counts that element's sites, in the structure's order.", "The formation energy is relative to bcc K, α-U, H₂ molecules and solid Br₂.", "Our list of phases has no other structure of this formula, so none was compared.", "A partly filled 5f shell has several states in r²SCAN, and a calculation can end in one that is up to 0.1 eV per atom above the lowest, with another gap and another ranking of the magnetic orders.", "The moments on uranium are the spins alone, without the orbital moment, which opposes the spin and is usually as large or larger. The real moments on uranium, and their order, may be quite different, or they may vanish.", "Uranium has no stable isotope, so this crystal is radioactive.", "With spin–orbit coupling a gap in r²SCAN+rVV10 is usually too narrow, so it needn't be nearer the real one than the gap without.", "r²SCAN+rVV10 can choose the wrong magnetic order, or give one to a crystal that really has none."], "structure": {"cell": {"a": 6.703, "b": 7.063, "c": 9.163, "alpha": 113.27, "beta": 93.62, "gamma": 103.69}, "sites": [["K", "1a", 0, 0, 0], ["U", "1b", 0, 0, 0.5], ["H", "2i", 0.4594, 0.5383, 0.8026], ["Br", "2i", 0.0617, 0.7192, 0.2176], ["Br", "2i", 0.1395, 0.7872, 0.6515], ["Br", "2i", 0.3891, 0.2538, 0.5491], ["Br", "2i", 0.5065, 0.7328, 0.951]], "relaxed_in": "r²SCAN+rVV10", "before_relaxation": {"source": "a calculated one from the Alexandria database", "space_group": "P-1", "cell": {"a": 7.473, "b": 8.166, "c": 9.398, "alpha": 112.14, "beta": 90.84, "gamma": 114}, "sites": [["K", "1a", 0, 0, 0], ["U", "1b", 0, 0, 0.5], ["H", "2i", 0.4503, 0.5537, 0.7949], ["Br", "2i", 0.0625, 0.7781, 0.2269], ["Br", "2i", 0.0899, 0.8005, 0.6398], ["Br", "2i", 0.3895, 0.2653, 0.575], ["Br", "2i", 0.4936, 0.7323, 0.9366]]}}, "values": {"formation_energy_eV_per_atom": -1.14, "energy_above_hull_meV_per_atom": 3, "cohesive_energy_eV_per_atom": 3.09, "band_gap_eV": 1.64, "gap_is_direct": true, "least_direct_gap_eV": 1.64, "density_g_per_cm3": 4.0, "volume_Å3_per_atom": 31.77, "magnetic_order": "antiferromagnetic", "kind_of_order_is_decided_in_this_method": true, "net_moment_μB_per_formula_unit": 0.0, "formation_energy_with_spin_orbit_eV_per_atom": -1.149, "band_gap_with_spin_orbit_eV": 1.38, "dimensions_of_bonding": 1, "is_polar": false, "nearest_neighbours_Å": {"H–Br": 1.45, "U–Br": 2.68, "K–Br": 3.25}, "neighbours": {"K": "6 Br (2 at 3.25, 2 at 3.30 and 2 at 3.39 Å)", "U": "6 Br (2 at 2.68, 2 at 2.69 and 2 at 2.70 Å) [UBr₆ octahedron]", "H": "1 Br at 1.45 Å, facing 1 Br at 2.32 Å (Br–H···Br 173°)", "Br1 and Br2": "1 U at 2.68 to 2.70 Å and 1 K at 3.25 to 3.39 Å", "Br3": "1 H at 2.32 Å (bonded to another atom) and 1 U at 2.69 Å", "Br4": "1 H at 1.45 Å and 1 K at 3.30 Å"}, "lowest_mixture_of_other_formulas": [{"formula": "KUBr6", "space_group": "Cc", "share_of_atoms": 0.667, "formation_energy_eV_per_atom": -1.583, "structure_is_by_analogy": true}, {"formula": "HBr", "space_group": "Cmc2_1", "share_of_atoms": 0.333, "formation_energy_eV_per_atom": -0.264, "structure_is_from": "the Materials Project"}], "energy_above_that_mixture_meV_per_atom": 3}, "notes_on_the_results": {"notes": ["The lowest orders that were compared lie within 1 meV per magnetic atom of each other, so in this method the crystal would order only below about 10 K, if at all, unless other pairs of spins couple more strongly.", "The strongest bonds, judged by their lengths, form chains, and the shortest contact between those is H–Br at 2.32 Å. Between atoms other than H it is Br–Br at 3.54 Å.", "Its gap is called direct or indirect in the zone of the magnetic cell, which is twice as large as the crystal's primitive cell and folds its bands. r²SCAN puts the filled 5f levels of uranium too high and the empty ones too low, so the real gap may be much wider than r²SCAN's, as it was by 1.5 to 2 eV in our tests of three dioxides."]}, "run_times": {"relaxation_and_ground_state": ["The learned potential PET-OMat, first guess at the structure, which DFT may not use (12 atoms): 11 s on 4 vCPUs (AMD EPYC).", "r²SCAN+rVV10 single point, 19 runs (spin-polarised): from 4 s (12 atoms, 24 k-points, light settings) to 26 s (24 atoms, 24 k-points, light settings) on 16 vCPUs, summing to 3.6 min.", "r²SCAN+rVV10 single point, 3 runs (12 atoms, 18 k-points, light settings): from 9 s to 15 s (spin-polarised) on 4 vCPUs (Intel Xeon), summing to 39 s.", "r²SCAN+rVV10 relaxation, 5 runs (spin-polarised): from 33 s (12 atoms, 24 k-points, 2 steps) to 15 min (12 atoms, 3×3×3 k-mesh, 30 steps) on 16 vCPUs, summing to 22 min.", "r²SCAN+rVV10 single point with band energies, 3 runs (24 atoms, spin-polarised): from 11 s (12 k-points, bands at 12 k-points) to 53 s (60 k-points, bands at 83 k-points) on 16 vCPUs, summing to 99 s.", "r²SCAN+rVV10+SOC single point with band energies, 2 runs (24 atoms, 12 k-points): 26 s (bands at 12 k-points) and 62 s (with a search for the band edges over many further k-points) on 16 vCPUs.", "Together these used 7.6 vCPU-hours."]}}